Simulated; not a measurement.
{"property": "XPS core-level shifts at a defect", "host": "zinc-blende GaAs", "formula": "GaAs", "space_group": "F-43m", "defect": "As on a site of Ga next to Sn on a site of Ga", "symbol": "As_Ga–Sn_Ga(+1)", "charge": 1, "series": ["Core-level shifts of Sn in zinc-blende GaAs", "Core-level shifts of the host's atoms around a guest on a site of Ga next to As on a site of Ga in zinc-blende GaAs"], "method": "Every value is calculated by DFT, and not measured, in the plane-wave PAW program VASP 6.6.1. The cell has 216 sites, on a lattice from r²SCAN in our DFT code, with one mean-value k-point, a cutoff of 410 eV, a finer grid for the density than usual and the PAW files As_GW, Ga_GW and Sn_d. The Ga that gets a hole has Ga_d_GW instead, whose d shell is in the valence, both with the hole and without, but not in the relaxation or the table of atoms. The start is the lowest state of this charge in an earlier search of many sites, shapes and spins, in r²SCAN and HSE06. Its relaxation is in the meta-GGA r²SCAN, as a closed shell. That state's bonds, charges and core levels are used to choose at most three atoms, within 5.5 Å of the defect. On that structure, r²SCAN, the screened hybrid HSE06 and the GGA PBEsol give each one's binding energy as the difference of two total energies (ΔSCF), without and with a whole core hole. Its electron leaves the cell, the valence electrons relax, and the atoms and the other core electrons are held. The hole has no spin, and there is no spin–orbit coupling. Such an energy holds a constant of the PAW file, so only its shift is given, from a reference in the same supercell. Our own code aligns each cell with the perfect one by its far atoms' core levels, and takes out the potential of a charged defect's images, as Kumagai and Oba's point charges (Phys. Rev. B 89, 195205) in the crystal's calculated static permittivity. Bader charges are from critic2, with the smooth valence density summed in the whole density's basins, so they can differ from all-electron ones. The warm-ups start from neutral atoms' density, which in a charged cell draws a harmless warning from VASP's mixer (BRMIX).", "definitions": "A positive shift is to a higher binding energy. It's that between two peaks of one sample, with one Fermi level, in the limit of few defects. A defect that moves the Fermi level also moves all the peaks together, which isn't counted. A charged defect's own potential is counted, with no screening by free carriers or by a nearby defect of the other sign. The initial-state part is from the Kohn–Sham core level in the ground state, and the screening part is the rest, which is negative where the electrons screen the hole better than at the reference. The final state is the one that an SCF with a closed shell reached, and there are no satellites, widths or intensities. Few atoms lie beside a dilute defect, so a shift doesn't show that its peak could be seen. A small v is a vacancy.", "lab_check": "This method missed its lab check, whose mark was a mean miss of 25%. On 36 shifts of a host's atom with one or two known bonds changed, r²SCAN's mean miss was 0.63 eV, or 56% of the measured shifts' mean size (59% in HSE06 and 52% in PBEsol). Of the 34 that were measured at 0.3 eV or more, it gave 33 the right sign and 1 almost no shift, but it gave the smaller shift of Si–H in silicon the wrong sign. All are lines of O, C, Si, Ge or As, so no metal's line was checked, and none was measured at a lone defect in a bulk crystal. They are of the same bond at a surface, at an interface or in a film, where its strain, screening and charge differ. Our shift was too large in 13 of the 14 where our defect was charged (mostly O–H), and too small in 15 of the 22 where it was neutral. On 6 shifts between two forms of a guest, mostly in heavily doped or implanted samples, r²SCAN's mean miss was 2.55 eV (89%), with every sign right. Most of that miss is from two shifts in SiO₂ between forms of opposite charge, which it made about 2.5 times too large.", "known_error": "In our tests in r²SCAN, a cell about twice as large moved 35 shifts at 16 charged defects by a mean 0.02 eV (1.5% of their mean size) and at most 0.08, and 12 shifts at 6 neutral ones by a mean 0.04 eV (6%) and at most 0.15, at a deep defect in silicon. A cutoff of 600 eV with harder PAW files for the light elements moved 20 shifts by a mean 0.01 eV (0.7%). Like atoms' core levels in the perfect cells differ by up to 0.04 eV, and mostly by under 0.01, so a shift of under 0.1 eV means little. Searching 61 defects again, with three times the random moves, found a lower state at 7 of their 183 stable charges (4%).", "notes": ["With one k-point, atoms that should be alike beside a deep defect in silicon can differ in their places and shifts, and the most shifted of them is the one given. This host's narrow gap probably gives it the same error.", "This PAW file for As freezes the shallow 3d shell that holds the hole, which can put its shifts off, above all beside O or F. "], "lines": [{"line": "Sn 3d", "atom": "Sn2", "which": "the defect's own Sn", "neighbours_in_r²SCAN": "4 As at 2.57 to 2.61 Å", "Bader_charge_in_r²SCAN_e": 0.8, "against": "the line of Sn_Ga(+1) in the same crystal", "shift_eV": {"r²SCAN": -0.21, "HSE06": -0.21, "PBEsol": -0.19}, "agreement_between_methods": "The three methods agree on the sign. They span 0.02 eV, or 10% of their mean size.", "parts_in_r²SCAN_eV": {"initial_state": -0.22, "screening": 0.01}, "alignment_and_images_included_in_r²SCAN_eV": -0.01, "reference_sites_in_r²SCAN": [{"neighbours": "4 As at 2.60 Å", "Bader_charge_e": 0.81}]}, {"line": "As 3d", "atom": "As1", "which": "part of the defect itself, on no site of As's own or sharing one", "neighbours_in_r²SCAN": "3 As at 2.46 Å and 3 Ga at 3.09 Å", "Bader_charge_in_r²SCAN_e": 0.09, "against": "the line of As in the perfect crystal", "shift_eV": {"r²SCAN": 1.08, "HSE06": 1.12, "PBEsol": 0.98}, "agreement_between_methods": "The three methods agree on the sign. They span 0.14 eV, or 13% of their mean size.", "parts_in_r²SCAN_eV": {"initial_state": 1.26, "screening": -0.18}, "alignment_and_images_included_in_r²SCAN_eV": 0.2, "reference_sites_in_r²SCAN": [{"neighbours": "4 Ga at 2.45 Å", "Bader_charge_e": -0.67}]}, {"line": "Ga 2p", "atom": "Ga17", "which": "of the Ga at and around the defect, the one with the largest initial-state shift, which is on or near a site of its own, 4.0 Å from the nearest part of the defect", "neighbours_in_r²SCAN": "4 As at 2.44 to 2.47 Å", "Bader_charge_in_r²SCAN_e": 0.66, "against": "the line of Ga in the perfect crystal", "shift_eV": {"r²SCAN": 0.31, "HSE06": 0.32, "PBEsol": 0.28}, "agreement_between_methods": "The three methods agree on the sign. They span 0.04 eV, or 13% of their mean size.", "parts_in_r²SCAN_eV": {"initial_state": 0.34, "screening": -0.03}, "alignment_and_images_included_in_r²SCAN_eV": 0.19, "reference_sites_in_r²SCAN": [{"neighbours": "4 As at 2.45 Å", "Bader_charge_e": 0.67}]}], "structure_in_r²SCAN": {"shape": "One As lies between the sites, with 3 As at 2.46 Å and 3 Ga at 3.09 Å. One Sn lies on a 4-fold site of Ga, with 4 As at 2.57 to 2.61 Å. A 4-fold site of Ga is empty, 1.37 Å from the As and 3.94 Å from the Sn. Those two atoms are 5.13 Å apart.", "largest_force_eV_per_Å": 0.02, "triplet_above_the_closed_shell_at_this_structure_and_k_point_eV": 1.38, "nearest_and_most_shifted_atoms": {"columns": "atom, x, y and z (Å from the defect's middle), Bader charge (e), and initial-state shift (eV; As 3d, Ga 2p and Sn 3d) from its own site in the perfect crystal, or for one of the defect's own atoms from its reference. The initial-state shifts of Ga are rough here, with the d shell frozen, which has moved them by up to 0.6 eV, or more than their size", "rows": ["As1 1.455 -0.559 1.455 +0.09 +1.26", "Sn2 -2.119 0.331 -2.118 +0.80 -0.22", "As3 -0.529 1.585 -0.529 -0.56 -0.11", "As4 2.146 -1.239 -0.807 -0.49 +0.59", "As5 -0.807 -1.240 2.146 -0.49 +0.59", "As6 2.138 1.706 2.138 -0.48 +0.56", "As7 -3.670 1.734 -3.670 -0.66 +0.39", "As8 -3.660 -1.236 -0.704 -0.67 +0.44", "As9 -0.704 -1.236 -3.660 -0.67 +0.44", "Ga10 3.564 0.248 3.563 +0.67 +0.16", "Ga11 3.566 -2.671 0.650 +0.67 +0.17", "Ga12 0.651 -2.671 3.566 +0.67 +0.17", "As13 2.085 -1.190 4.923 -0.66 +0.19", "As14 4.923 -1.190 2.085 -0.66 +0.19", "As15 2.086 -4.030 2.085 -0.66 +0.19", "Ga16 -2.130 3.050 0.591 +0.65 +0.04", "Ga17 0.641 -2.643 -2.169 +0.66 +0.33"]}, "references": {"Sn_Ga(+1)": "One Sn lies on a 4-fold site of Ga, with 4 As at 2.60 Å."}, "primitive_cell_Å": ["2.8340 -2.8341 0.0000", "-2.8340 0.0000 -2.8340", "2.8340 2.8341 0.0000"], "supercell_matrix": [[3, 6, 3], [3, 0, 3], [3, 0, -3]], "nearest_image_Å": 17}, "run_times": ["r²SCAN relaxation in VASP, with core levels and a triplet's single point, 2 runs (216 atoms): 1,004 to 1,182 s each on 16 vCPUs (AMD EPYC, Intel Xeon).", "r²SCAN relaxation of the perfect cell in VASP, with core levels (216 atoms): 655 s on 16 vCPUs (AMD EPYC).", "r²SCAN single point in VASP, and its Bader charges in critic2, 3 runs (216 atoms): 888 to 1,137 s each on 16 vCPUs (AMD EPYC).", "r²SCAN single points without a core hole and with each, in VASP, from a semilocal warm-up, 5 runs (216 atoms): 730 to 1,788 s each on 16 vCPUs (AMD EPYC).", "HSE06 single point without a core hole, in VASP, from a semilocal warm-up, 5 runs (216 atoms): 1,531 to 2,547 s each on 16 vCPUs (AMD EPYC, Intel Xeon).", "HSE06 single point with a core hole, in VASP, from a semilocal warm-up, 6 runs (216 atoms): 1,388 to 2,286 s each on 16 vCPUs (AMD EPYC, Intel Xeon).", "PBEsol single points without a core hole and with each, in VASP, from a semilocal warm-up, 5 runs (216 atoms): 412 to 642 s each on 16 vCPUs (AMD EPYC, Intel Xeon).", "PBEsol single point without a core hole, in VASP, from a semilocal warm-up (216 atoms): 140 s on 16 vCPUs (Intel Xeon)."]}